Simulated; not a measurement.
{"formula": "C19H12O2S2", "space_group": "C2/c", "property": "band gap", "method": {"name": "HSE06, without phonons or spin–orbit coupling, but for the values that name the coupling", "program": "dft", "known_error": ""}, "notes": ["HSE06's band edges were sought on its k-mesh, at points where the ground state's bands lie at or near their edges, and where its own levels pointed to a narrower gap. So a place that symmetry doesn't fix is usually taken from those bands, and is only rough.", "Coordinates of k are in the reciprocal axes of the conventional cell."], "structure": {"cell": {"a": 11.782, "b": 11.333, "c": 11.109, "beta": 109.02}, "sites": [["C", "4e", 0, 0.1772, 0.25], ["C", "8f", 0.0362, 0.2497, 0.1548], ["C", "8f", 0.0454, 0.2761, 0.4601], ["C", "8f", 0.1255, 0.0604, 0.9424], ["C", "8f", 0.1305, 0.3878, 0.9812], ["C", "8f", 0.1619, 0.2843, 0.1923], ["C", "8f", 0.1717, 0.124, 0.8633], ["C", "8f", 0.1772, 0.456, 0.9031], ["C", "8f", 0.202, 0.018, 0.0589], ["C", "8f", 0.2053, 0.3496, 0.1013], ["H", "8f", 0.0301, 0.0422, 0.9138], ["H", "8f", 0.0764, 0.1219, 0.3004], ["H", "8f", 0.138, 0.2473, 0.4845], ["H", "8f", 0.1144, 0.1573, 0.7723], ["H", "8f", 0.1181, 0.4884, 0.8125], ["H", "8f", 0.1682, 0.0358, 0.6203], ["O", "8f", 0.2318, 0.2591, 0.2996], ["S", "8f", 0.0208, 0.3532, 0.5806]], "relaxed_in": "r²SCAN+rVV10", "starting_structure": "a measured one from the Crystallography Open Database"}, "values": {"band_gap_eV": 3.4, "gap_type": "indirect", "valence_top_at": "near k = (0.34, 0, 0.15)", "conduction_bottom_at": "Γ", "least_direct_gap_eV": 3.44, "least_direct_gap_at": "Γ", "band_gap_with_spin_orbit_eV": 3.4}, "ground_state": {"method": "r²SCAN+rVV10", "program": "dft", "energy_above_hull_meV_per_atom": 201, "band_gap_eV": 2.69, "magnetic_order": "none"}, "notes_on_the_results": {"notes": ["At their nearest, the two edges' k-points lie 0.24 Å⁻¹ apart.", "Spin–orbit coupling doesn't change the gap in r²SCAN on this structure, and so is taken not to change HSE06's.", "The remaining notes are on the crystal's structure and ground state.", "Its volume ends 6% smaller than in the measured structure from which it began. The calculation leaves out thermal and zero-point expansion."]}, "run_times": {"this_property": ["HSE06 single point with band energies (70 atoms, 16 k-points, bands at 5 k-points): 47 s on 32 vCPUs (Intel Xeon).", "r²SCAN single point, 2 runs (70 atoms): 17 s (16 k-points) and 35 s (64 k-points) on 16 vCPUs (Intel Xeon).", "r²SCAN single point with band energies, 3 runs (70 atoms, 16 k-points): from 17 s (bands at 28 k-points) to 28 s (bands at 30 k-points) on 16 vCPUs (Intel Xeon), summing to 72 s.", "r²SCAN+SOC single point with band energies (70 atoms, 16 k-points, with a search for the band edges over many further k-points): 50 s on 16 vCPUs (Intel Xeon).", "Together these used 71 vCPU-minutes.", "Of these, the runs added for a study of the band edges with spin–orbit coupling (methods run: r²SCAN, r²SCAN+SOC) used 46 vCPU-minutes.", "A calculation may also rest on runs that weren't added for it."]}}